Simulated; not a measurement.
{"formula": "NaInNpS4", "space_group": "Imma", "property": "band gap", "method": {"name": "HSE06, without phonons or spin–orbit coupling", "program": "dft", "known_error": "We have no test on such magnets, and in our tests on four magnetic dioxides of actinides HSE06 missed the measured gap by 0.3 eV on average."}, "notes": ["Whether the gap is direct is judged in the zone of the magnetic cell, which is twice as large as the crystal's primitive cell and folds its bands.", "Spin–orbit coupling, which is left out, splits a partly filled f shell, and may change this gap markedly.", "The remaining notes are on the crystal's structure and ground state.", "A partly filled 5f shell has several states in r²SCAN, and a calculation can end in one that is up to 0.1 eV per atom above the lowest, with another gap and another ranking of the magnetic orders.", "The ground state's moments on neptunium are the spins alone, without the orbital moments that spin–orbit coupling brings. The real moments on neptunium, and their order, may be quite different, or they may vanish.", "r²SCAN puts the filled 5f levels of neptunium too high and the empty ones too low, so the real gap may be much wider than r²SCAN's.", "r²SCAN+rVV10 can choose the wrong magnetic order, or give one to a crystal that really has none."], "structure": {"cell": {"a": 7.712, "b": 8.261, "c": 11.079}, "sites": [["Na", "4e", 0, 0.25, 0.6422], ["In", "4c", 0.25, 0.25, 0.25], ["Np", "4a", 0, 0, 0], ["S", "8h", 0, 0.0365, 0.2447], ["S", "8i", 0.2265, 0.25, 0.0047]], "relaxed_in": "r²SCAN+rVV10", "starting_structure": "a calculated one from the Alexandria database"}, "values": {"band_gap_eV": 2.43, "gap_type": "indirect, but nearly direct", "least_direct_gap_eV": 2.46, "band_gap_with_spin_orbit_eV": null}, "ground_state": {"method": "r²SCAN+rVV10", "program": "dft", "energy_above_hull_meV_per_atom": 87, "band_gap_eV": 1.14, "band_gap_with_spin_orbit_eV": 1.08, "magnetic_order": "antiferromagnetic"}, "notes_on_the_results": {"notes": ["HSE06 with spin–orbit coupling isn't set up here for magnets. The change that the coupling makes in r²SCAN+rVV10 would leave a gap of 2.38 eV, but what it does to this partly filled shell there needn't hold in HSE06."]}, "run_times": {"this_property": ["HSE06 single point with band energies, 2 runs (28 atoms, 15 k-points, bands at 7 k-points, spin-polarised): 10 to 12 min each on 32 vCPUs (AMD EPYC).", "PBEsol+U single point, 2 runs (28 atoms, 4 k-points, spin-polarised): 11 to 42 s each on 4 vCPUs (AMD EPYC).", "PBEsol+U single point (28 atoms, 4 k-points, spin-polarised): 69 s on 16 vCPUs (Intel Xeon).", "PBEsol+U search for the lowest filling of the orbitals (28 atoms, 4 k-points, spin-polarised, light settings): 3.1 min on 4 vCPUs (AMD EPYC).", "Together these used 12 vCPU-hours."]}}